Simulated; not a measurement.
{"material": "amorphous Zr₀.₇Ta₀.₃O₂.₁₅ on SiGe₃", "family": "amorphous insulators on silicon, germanium and other cubic channels", "design": {"channel": "SiGe3", "host": "Zr", "guest": "Ta", "share": 0.3, "nitrogen": 0}, "what": "one cell of amorphous Zr₀.₇Ta₀.₃O₂.₁₅", "formula": "Ta10Zr23O71", "method": "Quenched from the melt with the learned potential PET-MAD, which also gave the vibrations, and relaxed with its cell in r²SCAN (our DFT code). The gap with vibrations is from one snapshot, so its difference from the gap at rest is noisy. A gap is at Γ. It passes over one filled level for every 20 anions, and up to as many empty ones that are spread over fewer than ten atoms. The optical permittivity is from r²SCAN in VASP.", "check_against_measurements": {"summary": "This method failed its check, against internal photoemission from one group on 12 channels and photoemission from seven groups on silicon. Between channels, a change in the insulator's conduction edge over the channel's valence edge was 0.68 eV off (root mean square), where 0.5 was allowed and predicting no change gives 0.70. A change of insulator was 0.69 eV off for electrons, against 0.64, and 0.87 for holes, against 0.92. Without silica, both were about twice as far off as predicting no change. Against internal photoemission, the conduction edges of insulators other than silica lay 0.5 eV too low on silicon, on average, and 0.5 eV too high on germanium. Barriers for holes were 0.7 eV too high on average, and Al₂O₃'s and HfO₂'s on silicon 0.9 to 2.3 eV too high. Nine of the alloy channels weren't compared, SiGe among them. The channel's gap, which the barrier for electrons subtracts, is unchecked, as are the density, the permittivity and the bonds.", "properties": {}}, "caveats": ["By our own rule, a cell is partly crystallised if its cations' strongest Bragg peak is over half a perfect crystal's. Glassy ones have 0.15 to 0.4 of it, and some lie between.", "The hybrid's gaps of these glasses can miss those of real films by about 2 eV either way. Silica's is 9.9 eV against a measured 8.9 (Afanas'ev and Stesmans, 2000)."], "quench_ps": 13.8, "partly_crystallised": false, "density_g_cm3": 6.002, "optical_permittivity_zz": 4.426, "gap_ev": {"r2scan": 4.162, "hse06": 5.252, "dielectric_dependent_pbe0": 5.794, "dielectric_dependent_pbe0_with_vibrations": 5.595}, "cations": {"Ta": {"anions_around": 5.9, "median_bond_angstrom": 2.0}, "Zr": {"anions_around": 6.435, "median_bond_angstrom": 2.117}}, "largest_force_left_ev_angstrom": 0.041, "structure_from_learned_potential": {"lattice_angstrom": [[11.2, 0.0, 0.0], [0.0, 11.2, 0.0], [0.0, 0.0, 11.2]], "sites_fractional": [["O", 0.2729, 0.5333, 0.1393], ["O", 0.1222, 0.2432, 0.4377], ["O", 0.3792, 0.0167, 0.9326], ["O", 0.8273, 0.2723, 0.6255], ["O", 0.766, 0.4821, 0.4542], ["O", 0.006, 0.6592, 0.4065], ["O", 0.6196, 0.3443, 0.2518], ["O", 0.7492, 0.1373, 0.9789], ["Zr", 0.6461, 0.7686, 0.476], ["O", 0.0408, 0.9015, 0.3611], ["Zr", 0.6071, 0.9815, 0.6697], ["O", 0.9681, 0.8696, 0.6666], ["O", 0.3973, 0.3893, 0.0262], ["Zr", 0.7172, 0.5241, 0.8995], ["Zr", 0.0963, 0.5879, 0.5324], ["O", 0.25, 0.1639, 0.784], ["Ta", 0.3095, 0.6322, 0.2914], ["O", 0.5885, 0.1476, 0.5216], ["O", 0.7258, 0.8488, 0.0583], ["O", 0.6871, 0.8163, 0.6571], ["Ta", 0.8319, 0.1201, 0.5367], ["Zr", 0.6072, 0.7612, 0.1668], ["Zr", 0.5875, 0.0289, 0.3671], ["O", 0.3408, 0.6606, 0.9248], ["O", 0.3308, 0.2272, 0.5452], ["O", 0.3132, 0.2961, 0.2637], ["Zr", 0.5103, 0.301, 0.9086], ["O", 0.9057, 0.8708, 0.8818], ["O", 0.5199, 0.9043, 0.5172], ["O", 0.2182, 0.5481, 0.4069], ["Ta", 0.3105, 0.9938, 0.7875], ["O", 0.4206, 0.3502, 0.7431], ["O", 0.1976, 0.0586, 0.2335], ["O", 0.8166, 0.4008, 0.807], ["O", 0.5284, 0.646, 0.5375], ["O", 0.6199, 0.6157, 0.0482], ["Ta", 0.8519, 0.6168, 0.3453], ["O", 0.8434, 0.708, 0.2066], ["O", 0.9494, 0.6013, 0.6648], ["Ta", 0.6866, 0.2424, 0.1343], ["O", 0.9177, 0.4799, 0.2635], ["O", 0.3839, 0.8629, 0.7104], ["O", 0.992, 0.0807, 0.5476], ["Zr", 0.8445, 0.749, 0.7102], ["Zr", 0.8073, 0.2168, 0.8181], ["Ta", 0.2486, 0.357, 0.1258], ["Ta", 0.9589, 0.3942, 0.0792], ["O", 0.66, 0.3585, 0.9962], ["O", 0.6284, 0.861, 0.3172], ["O", 0.2261, 0.019, 0.4877], ["Zr", 0.441, 0.5677, 0.03], ["O", 0.6751, 0.0983, 0.2213], ["Zr", 0.2102, 0.7481, 0.0011], ["Zr", 0.3608, 0.0493, 0.112], ["O", 0.7984, 0.6816, 0.875], ["O", 0.1786, 0.7361, 0.2105], ["O", 0.2569, 0.2091, 0.0367], ["O", 0.0528, 0.6794, 0.9823], ["O", 0.1195, 0.3976, 0.997], ["O", 0.44, 0.5249, 0.3197], ["O", 0.5097, 0.9271, 0.1154], ["O", 0.8487, 0.2156, 0.3966], ["Zr", 0.6355, 0.9947, 0.0019], ["Ta", 0.1201, 0.899, 0.2146], ["O", 0.0824, 0.3391, 0.2039], ["O", 0.7655, 0.0687, 0.6966], ["O", 0.5374, 0.3913, 0.5452], ["O", 0.8689, 0.525, 0.0278], ["O", 0.2593, 0.9023, 0.0938], ["Ta", 0.0317, 0.9685, 0.8321], ["Zr", 0.8363, 0.4568, 0.6271], ["O", 0.6152, 0.2379, 0.771], ["O", 0.1834, 0.8719, 0.8641], ["O", 0.7445, 0.9886, 0.4751], ["O", 0.9926, 0.4341, 0.5092], ["O", 0.3454, 0.5975, 0.6594], ["O", 0.5336, 0.4998, 0.8655], ["Zr", 0.1149, 0.2363, 0.8944], ["O", 0.4327, 0.6986, 0.1617], ["O", 0.0011, 0.8813, 0.107], ["Zr", 0.0895, 0.9094, 0.5316], ["O", 0.0967, 0.3171, 0.7239], ["Zr", 0.5921, 0.4664, 0.3805], ["O", 0.1512, 0.9999, 0.6939], ["O", 0.9743, 0.1276, 0.782], ["O", 0.8135, 0.7154, 0.4945], ["O", 0.3531, 0.7609, 0.3889], ["O", 0.6921, 0.5558, 0.7009], ["Zr", 0.9792, 0.3298, 0.3626], ["Zr", 0.2711, 0.1507, 0.3738], ["Zr", 0.8923, 0.7416, 0.0279], ["Zr", 0.5001, 0.5173, 0.6801], ["O", 0.0869, 0.0634, 0.9568], ["Ta", 0.4787, 0.2369, 0.6246], ["O", 0.1794, 0.754, 0.5677], ["O", 0.6611, 0.6344, 0.3231], ["O", 0.4459, 0.0827, 0.7009], ["O", 0.5262, 0.1687, 0.0439], ["O", 0.9385, 0.2812, 0.9543], ["Zr", 0.3689, 0.7525, 0.5703], ["O", 0.6008, 0.9481, 0.8419], ["Zr", 0.1434, 0.1864, 0.6229], ["O", 0.4272, 0.0777, 0.2983], ["O", 0.8471, 0.2873, 0.161]]}, "structure_after_r2scan": {"lattice_angstrom": [[10.887, -0.063, -0.168], [-0.063, 11.573, 0.331], [-0.168, 0.331, 11.088]], "sites_fractional": [["O", 0.273, 0.5361, 0.1338], ["O", 0.1151, 0.2206, 0.4362], ["O", 0.4106, 0.0142, 0.9372], ["O", 0.8444, 0.2723, 0.6293], ["O", 0.7581, 0.4677, 0.4689], ["O", 0.9956, 0.6531, 0.4049], ["O", 0.6208, 0.3276, 0.2507], ["O", 0.7399, 0.1317, 0.9671], ["Zr", 0.6172, 0.738, 0.4802], ["O", 0.0335, 0.8998, 0.3678], ["Zr", 0.6059, 0.968, 0.6616], ["O", 0.9752, 0.8526, 0.6856], ["O", 0.4101, 0.3962, 0.039], ["Zr", 0.7252, 0.5284, 0.8928], ["Zr", 0.1122, 0.5822, 0.5442], ["O", 0.2585, 0.1535, 0.7882], ["Ta", 0.3217, 0.6179, 0.2903], ["O", 0.5844, 0.2536, 0.5001], ["O", 0.7133, 0.8514, 0.0574], ["O", 0.6905, 0.8176, 0.6372], ["Ta", 0.8199, 0.1377, 0.5322], ["Zr", 0.6219, 0.7419, 0.1723], ["Zr", 0.5859, 0.9969, 0.324], ["O", 0.3409, 0.6635, 0.9124], ["O", 0.3202, 0.2147, 0.5506], ["O", 0.3067, 0.2867, 0.2701], ["Zr", 0.5057, 0.3101, 0.9104], ["O", 0.9065, 0.9058, 0.9038], ["O", 0.516, 0.905, 0.4911], ["O", 0.217, 0.5464, 0.3983], ["Ta", 0.3302, 0.9988, 0.787], ["O", 0.3973, 0.347, 0.7554], ["O", 0.1934, 0.0563, 0.2358], ["O", 0.8139, 0.393, 0.8075], ["O", 0.4797, 0.6787, 0.5983], ["O", 0.6302, 0.6121, 0.0424], ["Ta", 0.8426, 0.6085, 0.3489], ["O", 0.8225, 0.6981, 0.1982], ["O", 0.9668, 0.5928, 0.6636], ["Ta", 0.6856, 0.2402, 0.1347], ["O", 0.896, 0.4767, 0.2742], ["O", 0.3997, 0.8803, 0.6991], ["O", 0.9726, 0.0682, 0.5434], ["Zr", 0.8409, 0.724, 0.6939], ["Zr", 0.807, 0.2134, 0.8155], ["Ta", 0.2574, 0.3629, 0.1268], ["Ta", 0.9648, 0.379, 0.0624], ["O", 0.6654, 0.3595, 0.9932], ["O", 0.6531, 0.8363, 0.3231], ["O", 0.2555, 0.9684, 0.4703], ["Zr", 0.4485, 0.57, 0.0215], ["O", 0.6962, 0.0917, 0.2126], ["Zr", 0.2309, 0.7541, 0.0137], ["Zr", 0.3557, 0.057, 0.116], ["O", 0.8123, 0.691, 0.875], ["O", 0.1922, 0.7403, 0.2228], ["O", 0.2711, 0.2151, 0.0403], ["O", 0.0605, 0.7107, 0.9932], ["O", 0.1322, 0.3866, 0.9879], ["O", 0.4439, 0.502, 0.3101], ["O", 0.5149, 0.9439, 0.1484], ["O", 0.847, 0.2352, 0.3942], ["Zr", 0.62, 0.9976, 0.9956], ["Ta", 0.1236, 0.8964, 0.2271], ["O", 0.0853, 0.3597, 0.2019], ["O", 0.7486, 0.0822, 0.6931], ["O", 0.4917, 0.4318, 0.5612], ["O", 0.8812, 0.5093, 0.0131], ["O", 0.2622, 0.9085, 0.0987], ["Ta", 0.0437, 0.97, 0.8362], ["Zr", 0.8502, 0.4532, 0.6336], ["O", 0.6079, 0.256, 0.7679], ["O", 0.2066, 0.883, 0.8654], ["O", 0.6989, 0.0363, 0.473], ["O", 0.008, 0.4281, 0.5146], ["O", 0.2547, 0.5473, 0.66], ["O", 0.5289, 0.5042, 0.8584], ["Zr", 0.1285, 0.2267, 0.8981], ["O", 0.4355, 0.7, 0.1428], ["O", 0.992, 0.8877, 0.1277], ["Zr", 0.0767, 0.9093, 0.5409], ["O", 0.1059, 0.3142, 0.7305], ["Zr", 0.5882, 0.4227, 0.3969], ["O", 0.1636, 0.0043, 0.679], ["O", 0.9903, 0.1227, 0.7729], ["O", 0.796, 0.694, 0.501], ["O", 0.4019, 0.7334, 0.3827], ["O", 0.7253, 0.57, 0.7054], ["Zr", 0.9855, 0.342, 0.3634], ["Zr", 0.2729, 0.1401, 0.3823], ["Zr", 0.8906, 0.7667, 0.0281], ["Zr", 0.4266, 0.5302, 0.6906], ["O", 0.1046, 0.0564, 0.9628], ["Ta", 0.4782, 0.258, 0.6303], ["O", 0.1755, 0.7586, 0.5549], ["O", 0.6447, 0.6163, 0.3363], ["O", 0.4634, 0.0903, 0.6878], ["O", 0.5259, 0.1759, 0.0479], ["O", 0.9489, 0.2625, 0.9471], ["Zr", 0.3522, 0.8184, 0.5343], ["O", 0.6106, 0.9362, 0.8371], ["Zr", 0.1327, 0.1901, 0.6289], ["O", 0.4268, 0.0856, 0.2952], ["O", 0.8553, 0.2827, 0.155]]}, "run_times": ["r²SCAN and HSE06 on the channel's crystal in our DFT code (8 atoms): 227 s on 16 vCPUs (AMD EPYC).", "melt, quench and vibrations of the glass with PET-MAD, 6 runs (104 atoms): 2,234 to 3,612 s each on 4 vCPUs (AMD EPYC).", "r²SCAN relaxation of the glass in our DFT code, 6 runs (104 atoms): 154 to 640 s each on 16 vCPUs (AMD EPYC, Intel Xeon).", "levels of the glass in our DFT code, once with HSE06 and twice with dielectric-dependent PBE0, 6 runs (104 atoms): 223 to 588 s each on 16 vCPUs (AMD EPYC, Intel Xeon).", "melt and quench of the insulator on the channel with PET-MAD, 10 runs (230 atoms): 1,165 to 2,558 s each on 16 vCPUs (AMD EPYC).", "r²SCAN relaxation of the stack in our DFT code, 10 runs (230 atoms): 184 to 433 s each on 16 vCPUs (AMD EPYC)."]}